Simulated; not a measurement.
{"formula": "TiAu", "space_group": "P4/nmm", "property": "relaxed structure and ground state", "method": {"name": "AM05", "program": "VASP 6.6.1", "in_general": "The crystal is relaxed with density functional theory in VASP, a plane-wave PAW code, using AM05, a GGA functional, with spin. DFT starts from a learned potential's guess (PET-MAD or PET-OMat) where that lies near the starting structure, and from the starting structure too where the guess goes far. A few collinear magnetic orders are tried wherever a moment survives, and the relaxation keeps the starting symmetry unless such an order lowers it. All this is at 0 K, for perfectly ordered crystals, without zero-point energy, spin–orbit coupling, a Hubbard U or long-range dispersion forces. VASP gives the energies, forces and stresses, and our own optimiser moves the atoms and the cell, with the stress corrected for the finite cutoff."}, "structure": {"origin_choice": 2, "cell": {"a": 3.303, "c": 6.007}, "sites": [["Ti", "2c", 0.25, 0.25, 0.1356], ["Au", "2c", 0.25, 0.25, 0.6384]], "relaxed_in": "AM05", "starting_structure": "a calculated one from the Materials Project", "before_relaxation": {"space_group": "P4/nmm", "origin_choice": 2, "cell": {"a": 3.322, "c": 6.103}, "sites": [["Ti", "2c", 0.25, 0.25, 0.1355], ["Au", "2c", 0.25, 0.25, 0.6397]]}}, "values": {"volume_Å3_per_atom": 16.38, "density_g_per_cm3": 12.41, "formation_energy_eV_per_atom": -0.458, "band_gap_eV": 0.0, "magnetic_order": "none"}, "notes_on_the_results": {"notes": ["Relaxed TiAu: space group P4/nmm, 4 atoms in the primitive cell, 16.38 Å³ per atom, 12.41 g/cm³", "Neighbours: Ti has 6 Au (4 at 2.70, 1 at 2.99 and 1 at 3.02 Å) and 8 Ti (4 at 2.85 and 4 at 3.30 Å). Au has 6 Ti (4 at 2.70, 1 at 2.99 and 1 at 3.02 Å) and 4 Au at 2.87 Å.", "Formation energy: −0.458 eV per atom, from ω-Ti (space group P6/mmm; AM05 puts this form 16 meV per atom lower than hcp Ti) and fcc Au (space group Fm-3m).", "Magnetism: no moments. No lower state came from starting with parallel spins.", "Band gap (AM05): none, so it is a metal. The density of states at the Fermi level, averaged over about 0.1 eV, is 0.51 per eV per atom."]}, "run_times": {"this_calculation": ["VASP, AM05 single point, 3 runs (4 atoms, light settings): from 19 s (384 k-points) to 26 s (384 k-points, spin-polarised) on 16 vCPUs, summing to 65 s.", "The learned potential PET-OMat, finite-difference Hessian to precondition DFT's relaxation, 2 runs (4 atoms): 10 s each on 4 vCPUs (AMD EPYC).", "VASP, AM05 relaxation, 2 runs (4 atoms): 63 s (294 k-points, 4 steps) and 1.8 min (1,536 k-points, 3 steps) on 16 vCPUs (AMD EPYC).", "VASP, AM05 single point with band energies (4 atoms, 648 k-points, bands at 160 k-points): 46 s on 16 vCPUs (Intel Xeon).", "Together these used 76 vCPU-minutes."]}}